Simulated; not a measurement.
{"material": "amorphous Ge₂₈Te₆₂Se₁₀", "nominal_atomic_percent": {"Ge": 28.0, "Se": 10.0, "Te": 62.0}, "how_its_cells_were_made": "A learned potential (a NEP) cooled 6 melts of about 100 atoms (starting temperature 1200 K) at 0.7 K/ps, under 0.3 GPa, and another, PET-MAD, annealed them. VASP, in r²SCAN+rVV10 without spin, then relaxed each glass's atoms and volume at 0 K. The melts were cooled under a load, which was chosen to bring six trial glasses near their measured densities. So fast a quench leaves more disorder than a real glass has, and the composition may really crystallise or unmix.", "cell": "Number 1 of 6. One cell's values scatter about the glass's.", "atoms_in_the_cell": {"Ge": 28, "Se": 10, "Te": 62}, "structure": {"method": "A learned potential's quench, last relaxed in r²SCAN+rVV10 by our DFT code.", "cubic_cell_side_angstrom": 15.008, "positions_angstrom": {"Ge": [[9.31, 0.54, 13.06], [7.27, 7.27, 0.41], [2.88, 7.18, 1.12], [4.24, 6.59, 7.16], [8.22, 10.76, 7.85], [12.02, 12.72, 11.62], [0.05, 2.99, 4.25], [3.84, 2.64, 11.9], [0.35, 5.46, 4.0], [7.85, 7.11, 6.09], [13.4, 11.55, 8.19], [0.73, 6.16, 7.94], [11.51, 4.3, 5.46], [1.7, 14.95, 9.84], [0.78, 2.75, 12.26], [8.33, 8.02, 3.84], [4.64, 9.45, 13.89], [13.32, 11.82, 1.4], [5.59, 10.13, 2.39], [7.15, 4.32, 7.74], [3.55, 3.39, 3.16], [3.19, 7.47, 11.23], [9.31, 1.44, 6.15], [7.09, 7.86, 9.73], [3.53, 11.91, 4.89], [3.01, 11.71, 11.48], [0.5, 11.03, 4.39], [1.24, 13.7, 7.73]], "Se": [[2.25, 4.45, 11.47], [5.17, 9.08, 10.9], [5.91, 8.04, 3.47], [8.56, 10.79, 10.21], [1.39, 13.4, 11.64], [12.52, 9.63, 9.28], [1.78, 12.91, 3.59], [5.74, 11.96, 3.93], [0.75, 11.49, 8.44], [2.38, 1.48, 13.46]], "Te": [[14.75, 12.1, 14.27], [12.36, 5.4, 12.97], [2.02, 9.52, 12.66], [13.65, 5.26, 9.22], [12.16, 13.64, 9.17], [11.37, 1.52, 11.85], [14.71, 1.53, 10.24], [7.24, 1.68, 7.77], [14.04, 3.46, 14.11], [2.44, 9.59, 5.37], [4.3, 13.33, 0.43], [2.92, 6.01, 3.61], [11.47, 1.92, 7.61], [3.22, 9.96, 1.26], [14.43, 9.7, 2.43], [8.21, 6.98, 12.86], [4.47, 2.38, 5.38], [1.01, 5.77, 14.95], [6.36, 3.37, 12.72], [9.18, 3.34, 4.4], [2.56, 4.48, 7.18], [14.34, 6.69, 11.5], [7.28, 13.07, 7.28], [9.53, 12.87, 12.79], [8.22, 13.42, 10.2], [6.04, 5.19, 5.49], [5.47, 5.59, 9.45], [4.02, 1.06, 9.7], [10.37, 3.09, 9.8], [6.96, 0.73, 11.91], [10.51, 8.67, 12.51], [13.96, 6.1, 1.87], [10.62, 14.34, 2.6], [4.84, 6.26, 14.64], [1.46, 2.12, 2.27], [11.58, 6.66, 3.99], [9.45, 10.36, 4.1], [11.62, 8.67, 0.0], [9.45, 13.96, 5.13], [9.06, 4.17, 14.1], [9.33, 5.82, 7.83], [9.45, 1.65, 0.4], [13.16, 11.18, 5.61], [6.01, 0.85, 2.97], [13.25, 10.36, 11.66], [12.61, 2.51, 3.69], [10.32, 9.83, 6.66], [9.36, 6.29, 2.2], [0.47, 2.2, 6.71], [6.31, 9.03, 7.24], [6.85, 14.58, 0.63], [5.58, 3.28, 1.58], [10.85, 11.22, 0.88], [13.38, 14.1, 2.64], [7.29, 10.04, 0.43], [14.62, 7.24, 5.77], [4.36, 11.13, 9.28], [5.11, 12.13, 13.08], [14.35, 14.69, 6.23], [1.81, 8.23, 9.04], [3.78, 13.51, 7.01], [13.27, 14.24, 13.34]]}}, "density": {"method": "The volume that VASP's r²SCAN+rVV10 gave after the learned potential's quench.", "known_error": "It was about 4% under the measured density in 32 chalcogenide glasses and films.", "g_per_cm3": 5.27}, "thermal_conductivity": {"method": "Calculated by the harmonic theory of Allen and Feldman, in r²SCAN+rVV10 without spin, by our plane-wave PAW DFT code. That relaxed the cell's atoms again at its volume, to 0.003 eV/Å, and found its force constants by perturbation theory, at 300 eV and Γ. They were interpolated to 4×4×4 wavevectors. The long-ranged forces of the Born charges are left out in this cell, where the filled and empty levels at that k-point, which may be a defect's, lie within 0.5 eV, and the levels there are smeared by 0.05 eV. A mode's diffusivity sums its couplings to the others by the heat flux, and we gave that sum's delta function a Gaussian's standard deviation of 0.29 meV, which is four spacings of the lower half of the modes. The modes have Bose–Einstein statistics, and the structure is frozen at every temperature. Anharmonicity, the long free paths of sound waves, any electrons' heat and a film's interfaces are left out.", "known_error": "It usually reads low, and it failed its check on changes. For about 35 chalcogenide glasses and films at room temperature, it gave a median of about 0.75 of the measured value, and 0.6 to 1.15 for eight in ten. Most bulk selenides read about 0.7, as did Ge₂Sb₂Te₅, the best-measured film, while one laboratory's films and two Te-rich glasses mostly read high. It followed the changes among bulk Ge–Ga–Se glasses, but among like tellurides it did worse than assuming none. Other temperatures are unchecked, and many such glasses soften or crystallise below 600 K.", "at_300_k_w_per_m_k": 0.129, "along_x_y_and_z_at_300_k_w_per_m_k": [0.121, 0.126, 0.139], "by_temperature_w_per_m_k": {"100 K": 0.122, "150 K": 0.126, "200 K": 0.127, "250 K": 0.128, "300 K": 0.129, "400 K": 0.129, "500 K": 0.129, "600 K": 0.129}}, "run_times": ["r²SCAN+rVV10 relaxation, perturbation theory and Allen–Feldman sums in our DFT code (100 atoms): 2,911 s on 16 vCPUs (AMD EPYC)."]}